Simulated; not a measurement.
{"formula": "BaMn(CO3)F2", "space_group": "P6_3/m", "property": "phonon spectrum", "method": {"name": "harmonic phonons by finite displacements in r²SCAN+U", "program": "The DFT code for the forces and phonopy 4.13 for the interpolation, with our own scripts for the force constants and sums", "known_error": "In our tests of r²SCAN on magnetic insulators, mostly with a U, the highest optical frequency at Γ, without any longitudinal shift, was typically 1% from the measured one and at worst 35% (17 crystals), and the entropy, which lacks the spins' part, up to 22% too low (4)."}, "notes": ["The force constants are from frozen waves at 8 distinct wavevectors, on a superlattice that is at least 9 Å across. One 10.5 Å across wasn't run, since it might have passed our limits on one calculation's memory, time or number of runs.", "Its magnetic state has less symmetry than its space group, as has any distortion that comes with it, which can split modes, and where it makes two kinds of one named point, the softer is listed.", "The LO–TO splitting is from Born charges and ε∞ found by perturbation theory with PBEsol+U, on the crystal as relaxed in PBEsol+U, with a U of 3.9 eV on Mn, so the longitudinal modes and the highest frequency are less sure than the rest.", "The optical frequencies at Γ are without the shift of the longitudinal modes.", "On a superlattice under 10 Å across the displacements may be off by 5% or more, since it has few of the long waves on which they rest.", "The sums over the modes are given whether or not the crystal survives to each temperature, and leave out anharmonicity, thermal expansion and the spins' part.", "An instability between the calculated wavevectors could be missed, as could a weak one to a uniform strain.", "The Debye temperature is that of a Debye spectrum with the same mean frequency, and can lie far from the usual one, which rests on the sound waves.", "The dispersion's lines are in the reciprocal axes of the conventional cell, and run from Γ up to the wave that doubles the primitive cell. A point with * is interpolated, which is least sure for the lowest branches, and can make a real mode imaginary. At ζ = 0 the longitudinal modes have their shift for that direction. On a superlattice under 10 Å across, a low mode with * can be off by half or more, as one was in our test of HfVGe. The moments make some equivalent directions unlike. Each line is only one of those, and its indices don't say which.", "The remaining notes are on the crystal's structure and ground state.", "In our tests on oxides of divalent Mn or Ni, the gap in r²SCAN with a U was mostly too narrow, by up to 1.8 eV.", "r²SCAN+U can choose the wrong magnetic order, or give one to a crystal that really has none."], "values": {"has_imaginary_modes": false, "highest_frequency_cm-1": 1537, "optical_frequencies_at_gamma_cm-1": [68, 68, 91, 91, 99, 99, 116, 116, 119, 121, 124, 139, 139, 174, 174, 202, 207, 207, 211, 211, 217, 218, 224, 239, 239, 242, 242, 243, 243, 363, 387, 394, 424, 725, 725, 725, 725, 843, 852, 1100, 1100, 1461, 1461, 1465, 1465], "highest_longitudinal_frequency_at_gamma_cm-1": 1536, "frequencies_at_zone_boundary_cm-1": {"M": [41, 66, 70, 73, 83, 83, 99, 100, 105, 108, 120, 128, 128, 132, 140, 152, 156, 184, 185, 203, 206, 218, 221, 230, 241, 245, 248, 273, 282, 286, 299, 301, 358, 365, 396, 401, 718, 718, 732, 732, 844, 846, 1094, 1094, 1467, 1470, 1508, 1536], "A": [43, 43, 43, 43, 69, 69, 96, 96, 96, 96, 128, 128, 128, 128, 151, 151, 186, 186, 186, 186, 219, 219, 222, 222, 230, 230, 230, 230, 243, 243, 243, 243, 375, 375, 444, 444, 725, 725, 725, 725, 853, 853, 1100, 1100, 1463, 1463, 1463, 1463], "L": [56, 56, 72, 72, 79, 79, 98, 98, 111, 111, 124, 124, 132, 132, 144, 144, 175, 175, 187, 187, 206, 206, 232, 232, 242, 242, 262, 262, 283, 283, 299, 299, 359, 359, 404, 404, 718, 718, 732, 732, 845, 845, 1094, 1094, 1468, 1468, 1522, 1522]}, "dispersion_cm-1": {"(ζ, 0, 0)": {"ζ = 0": [0, 0, 0, 68, 68, 91, 91, 99, 116, 116, 119, 119, 121, 124, 139, 174, 174, 180, 202, 207, 207, 211, 211, 217, 218, 224, 239, 239, 243, 243, 243, 325, 363, 387, 394, 424, 725, 725, 725, 728, 843, 852, 1100, 1100, 1461, 1465, 1465, 1536], "ζ = 1/4*": [40, 50, 66, 71, 77, 81, 99, 103, 113, 118, 122, 123, 129, 131, 146, 154, 165, 184, 191, 201, 206, 209, 212, 218, 229, 235, 240, 253, 256, 260, 294, 320, 359, 376, 390, 414, 721, 722, 729, 730, 844, 849, 1095, 1097, 1465, 1466, 1492, 1537], "ζ = 1/2": [41, 66, 70, 73, 83, 83, 99, 100, 105, 108, 120, 128, 128, 132, 140, 152, 156, 184, 185, 203, 206, 218, 221, 230, 241, 245, 248, 273, 282, 286, 299, 301, 358, 365, 396, 401, 718, 718, 732, 732, 844, 846, 1094, 1094, 1467, 1470, 1508, 1536]}, "(ζ, ζ, 0)": {"ζ = 0": [0, 0, 0, 68, 68, 91, 91, 99, 116, 116, 119, 119, 121, 124, 139, 174, 174, 180, 202, 207, 207, 211, 211, 217, 218, 224, 239, 239, 243, 243, 243, 325, 363, 387, 394, 424, 725, 725, 725, 728, 843, 852, 1100, 1100, 1461, 1465, 1465, 1536], "ζ = 1/3*": [73, 73, 74, 74, 77, 87, 106, 109, 111, 111, 113, 113, 125, 131, 131, 153, 159, 195, 196, 197, 197, 223, 232, 232, 236, 238, 238, 285, 289, 290, 299, 299, 359, 359, 397, 397, 723, 724, 726, 726, 845, 845, 1093, 1093, 1487, 1487, 1495, 1518], "ζ = 1/2": [41, 66, 70, 73, 83, 83, 99, 100, 105, 108, 120, 128, 128, 132, 140, 152, 156, 184, 185, 203, 206, 218, 221, 230, 241, 245, 248, 273, 282, 286, 299, 301, 358, 365, 396, 401, 718, 718, 732, 732, 844, 846, 1094, 1094, 1467, 1470, 1508, 1536]}, "(0, 0, ζ)": {"ζ = 0": [0, 0, 0, 68, 68, 91, 91, 99, 99, 116, 116, 119, 121, 139, 139, 164, 174, 174, 207, 207, 211, 211, 217, 218, 222, 224, 239, 239, 242, 243, 243, 243, 363, 394, 424, 453, 725, 725, 725, 725, 852, 853, 1100, 1100, 1461, 1461, 1465, 1465], "ζ = 1/4*": [22, 22, 36, 60, 60, 94, 94, 97, 98, 98, 120, 120, 136, 136, 138, 160, 177, 177, 197, 197, 218, 219, 220, 220, 222, 224, 236, 236, 243, 243, 243, 243, 366, 386, 433, 451, 725, 725, 725, 725, 853, 853, 1100, 1100, 1462, 1462, 1464, 1464], "ζ = 1/2": [43, 43, 43, 43, 69, 69, 96, 96, 96, 96, 128, 128, 128, 128, 151, 151, 186, 186, 186, 186, 219, 219, 222, 222, 230, 230, 230, 230, 243, 243, 243, 243, 375, 375, 444, 444, 725, 725, 725, 725, 853, 853, 1100, 1100, 1463, 1463, 1463, 1463]}}, "density_of_states": {"bin_width_cm-1": 100, "percent_of_modes": [14, 27, 23, 8, 3, 0, 0, 8, 4, 0, 4, 0, 0, 0, 5, 3]}, "mean_frequency_cm-1": 409, "mean_frequency_by_element_cm-1": {"Ba": 88, "Mn": 195, "C": 1019, "O": 507, "F": 224}, "debye_temperature_of_the_mean_frequency_K": 785, "widest_gap_cm-1": 361, "branch_groups": [{"branches": 32, "range_cm-1": [0, 325], "kinetic_energy_percent": {"O": 33, "F": 28, "Ba": 19, "Mn": 16}}, {"branches": 4, "range_cm-1": [356, 453], "kinetic_energy_percent": {"F": 74, "Mn": 18}}, {"branches": 4, "range_cm-1": [717, 733], "kinetic_energy_percent": {"O": 93}}, {"branches": 2, "range_cm-1": [843, 853], "kinetic_energy_percent": {"C": 77, "O": 23}}, {"branches": 2, "range_cm-1": [1093, 1100], "kinetic_energy_percent": {"O": 100}}, {"branches": 4, "range_cm-1": [1461, 1537], "kinetic_energy_percent": {"C": 73, "O": 27}}], "zero_point_energy_meV_per_atom": 76.1, "vibrational_free_energy_meV_per_atom": {"50 K": 76, "100 K": 73, "200 K": 60, "298 K": 39, "600 K": -61, "1000 K": -247}, "vibrational_entropy_J_per_K_mol_atoms": {"50 K": 2.4, "100 K": 7.8, "200 K": 17.2, "298 K": 24.2, "600 K": 38.4, "1000 K": 50.1}, "isochoric_heat_capacity_J_per_K_mol_atoms": {"50 K": 4.9, "100 K": 10.8, "200 K": 16.1, "298 K": 18.5, "600 K": 22.1, "1000 K": 23.7}, "isochoric_specific_heat_at_298_K_J_per_g_K": 0.511, "mean_on_site_force_constant_N_per_m": {"Ba": 76, "Mn": 166, "C": 921, "O": 397, "F": 69}, "rms_displacement_along_one_axis_at_298_K_Å": {"Ba": 0.101, "Mn": 0.102, "C": 0.091, "O": 0.113, "F": 0.129}, "rms_displacement_along_one_axis_at_0_K_Å": {"Ba": 0.04, "Mn": 0.047, "C": 0.053, "O": 0.064, "F": 0.071}, "rms_displacement_by_axis_at_298_K_Å": {"Ba": {"c": 0.094, "perpendicular to c": 0.105}, "Mn": {"c": 0.094, "perpendicular to c": 0.106}, "C": {"c": 0.102, "perpendicular to c": 0.085}, "O": {"c": 0.131, "perpendicular to c": 0.102}, "F": {"c": 0.101, "perpendicular to c": 0.142}}}, "structure": {"cell": {"a": 4.916, "c": 9.856}, "sites": [["Ba", "2b", 0, 0, 0], ["Mn", "2c", "1/3", "2/3", 0.25], ["C", "2d", "2/3", "1/3", 0.25], ["O", "6h", 0.373, 0.128, 0.25], ["F", "4f", "1/3", "2/3", 0.042]], "relaxed_in": "r²SCAN+U (U = 1.7 eV on Mn)", "starting_structure": "a measured one from the Crystallography Open Database"}, "ground_state": {"method": "r²SCAN+U", "program": "dft", "energy_above_hull_meV_per_atom": 7, "magnetic_order": "antiferromagnetic"}, "notes_on_the_results": {"notes": ["The zone's boundary is listed only where a wave doubles the cell. The softest mode there has 35% of its kinetic energy on Ba, 32% on Mn and 24% on O. O moves furthest.", "The forces are those of its calculated antiferromagnetic order at 0 K."]}, "run_times": {"this_property": ["r²SCAN+U single point, 131 runs (spin-polarised): from 29 s to 2.4 min (both of those: 64 atoms, 16 k-points) on 16 vCPUs, summing to 1.7 h.", "PBEsol+U single point (32 atoms, 24 k-points, spin-polarised): 23 s on 4 vCPUs (AMD EPYC).", "PBEsol+U single point (32 atoms, 108 k-points, spin-polarised): 18 s on 16 vCPUs (AMD EPYC).", "PBEsol+U relaxation (32 atoms, 24 k-points, spin-polarised, 6 steps): 15 s on 16 vCPUs (AMD EPYC).", "PBEsol+U single point with band energies, 3 runs (32 atoms, 108 k-points, spin-polarised): from 26 s (bands at 27 k-points) to 45 s (bands at 75 k-points) on 16 vCPUs (AMD EPYC), summing to 98 s.", "PBEsol+U DFPT permittivity and Born charges with their ground state (32 atoms, 24 k-points, spin-polarised): 2.9 min on 16 vCPUs (AMD EPYC).", "phonopy, phonon spectrum and thermal properties from given force constants (16 atoms): 5 s on 4 vCPUs (AMD EPYC).", "phonopy, phonon density of states from given force constants (16 atoms): 3 s on 4 vCPUs (AMD EPYC).", "phonopy, phonon dispersion from given force constants (16 atoms): 2 s on 4 vCPUs (AMD EPYC).", "Together these used 29 vCPU-hours."]}}